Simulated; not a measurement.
{"formula": "Bi3SbTe6", "space_group": "R-3m", "property": "point defect", "of": {"defect": "As on Te's site", "site": ["Te", "6c", 0, 0, 0.2126]}, "method": {"name": "r²SCAN+rVV10 supercell at one k-point, searched from several starting structures in PBEsol, corrected for its size, and set against HSE06's band edges, with the energies of the states that are stable or nearly so from a larger supercell of 120 atoms", "program": "VASP 6.6.1, with our DFT code for the band edges and the permittivity, and pydefect 0.10.1 for the correction", "known_error": "Twenty-four acceptors' levels were 0.26 eV from measured ones on average, and mostly too deep; formation energies were 0.5 eV off for Schottky and Frenkel pairs, nearly all in halides, and a like calculation of neutral oxygen vacancies was 0.8 eV off; those tests had no larger supercell, with which 21 acceptors' error fell from 0.22 to 0.16 eV."}, "notes": ["Only the nearest neighbours are listed, so longer bonds may be left out. An element's sites are numbered in the order in which the structure lists them.", "The remaining notes are on the crystal's structure and ground state.", "The ground state's band edges weren't searched for again with spin–orbit coupling, so its gap with that may be too wide. The ground state's two gaps alone don't show whether spin–orbit coupling has inverted the bands.", "Without spin–orbit coupling, the gap in r²SCAN+rVV10 of a compound of Pb, Bi or Po can be far wider than the real one, as it is in PbTe and Bi₂Te₃.", "With spin–orbit coupling a gap in r²SCAN+rVV10 is usually too narrow, unless the bands are inverted, so it needn't be nearer the real one than the gap without."], "values": {"host_band_gap_eV": 0.71, "stable_charges": [0, -1], "transition_levels": [{"charges": "0/-1", "above_valence_band_eV": 0.0, "below_conduction_band_eV": 0.71, "kind": "shallow acceptor"}], "formation_energy_with_fermi_level_at_valence_band_top_eV": {"+1": 1.46, "0": 0.73, "-1": 0.74}, "formation_energy_with_fermi_level_in_mid_gap_eV": 0.38, "growth_for_these_energies": {"favours_the_defect": "most", "chemical_potentials_from_elements_at_0_K_eV": {"As": 0.0, "Te": -0.23}, "in_equilibrium_with": ["elemental As", "elemental Sb", "solid Bi₂Te₃ from the Materials Project"]}}, "structure": {"cell": {"a": 8.737, "c": 31.327}, "sites": [["Bi", "18h", 0.1659, 0.8341, 0.7316], ["Sb", "6c", 0, 0, 0.3972], ["Te", "3a", 0, 0, 0], ["Te", "6c", 0, 0, 0.2126], ["Te", "9e", 0.5, 0, 0], ["Te", "18h", 0.162, 0.838, 0.5481]], "relaxed_in": "r²SCAN+rVV10", "starting_structure": "an ordered model of a disordered alloy, made by putting other elements into a structure from the Materials Project or the Crystallography Open Database and relaxing it with the learned potential PET-OMat"}, "ground_state": {"method": "r²SCAN+rVV10", "program": "our DFT code", "energy_above_hull_meV_per_atom": 0, "magnetic_order": "none"}, "notes_on_the_results": {"notes": ["Charges from +1 to −3 were calculated, in a supercell of 60 atoms whose images lie 11.6 Å apart. There, at one mean-value k-point, away from Γ, VASP relaxed 59 defect structures with PBEsol, and then, with r²SCAN+rVV10, the best at each charge that the defect held. A relaxation stops, often at its first step in the second functional, once it is predicted to gain under 4 meV more in the first or 8 meV in the second, and that gain is counted. One that runs out of steps may have up to 50 meV left. The size correction (after Kumagai and Oba) uses a static permittivity of 25 to 124 by axis. Each of three sites of Te had its own search through the charges. The numbers here are for the site Te2, on which the defect costs least in r²SCAN+rVV10, to within 0.05 eV, at a charge of −1. Of the four sites that Te has, only three were calculated.", "Aligned by the mean electrostatic potential, HSE06's valence-band top lies 0.14 eV below r²SCAN+rVV10's, and its conduction-band bottom 0.03 eV above r²SCAN+rVV10's, whose gap is 0.55 eV with the supercell's settings. These values leave out spin–orbit coupling, which narrows the ground state's gap by 0.41 eV. Unless it is said below, a deep level stays put while those edges move, so its depth changes by that edge's shift.", "With r²SCAN+rVV10, VASP also relaxed the states that are stable or nearly so in a larger supercell, of 120 atoms whose images lie 16.9 Å apart, and corrected them likewise. That changed their energies by +0.01 eV at −1. The results include those changes, while the structures and any other state's energy are the first cell's. Counting from the valence-band top, the first cell alone gave (0/−1) shallow, under 0.01 eV from the valence-band top by a hydrogen-like model.", "The level (0/−1) is shallow: no deeper state of its hole was found by a search that began in PBEsol, and a hydrogen-like model with a calculated band mass of 0.2 free-electron masses binds it by under 0.01 eV. No positive state was found to be stable in the gap (though the crossing (+1/−1) lies only 0.36 eV inside the valence band).", "At a charge of −1, it has 3 Bi at 2.83 Å, where Te had 3 Bi at 3.06 Å.", "At a charge of +1 it or the atoms near it can rearrange, but the best such structure that was found misses being stable by 0.72 eV where it comes nearest: it has 1 Te at 2.73 Å and 2 Bi at 2.90 Å, where Te had 3 Bi at 3.06 Å, and lies 0.5 Å off the site.", "The levels on the other sites are only for information, and are from r²SCAN+rVV10's energies in the first supercell, counted from HSE06's valence-band top. On Te3 it costs 0.07 eV more in mid-gap, and has (0/−1) shallow, under 0.01 eV from the valence-band top by a hydrogen-like model. On Te1 it costs 0.08 eV more in mid-gap, and has (0/−1) shallow, under 0.01 eV from the valence-band top by a hydrogen-like model."]}, "run_times": {"this_property": ["Our DFT code, r²SCAN single point (20 atoms, 16 k-points): 9 s on 4 vCPUs (AMD EPYC).", "Our DFT code, r²SCAN single point (20 atoms, 108 k-points): 12 s on 16 vCPUs (AMD EPYC).", "Our DFT code, r²SCAN single point with band energies, 2 runs (20 atoms, 36 k-points): 12 s (bands at 14 k-points) and 15 s (bands at 39 k-points) on 16 vCPUs (AMD EPYC).", "Our DFT code, r²SCAN single point with band energies (20 atoms, 36 k-points, bands at 4 k-points): 22 s on 4 vCPUs (AMD EPYC).", "Our DFT code, HSE06 single point with band energies (20 atoms, 25 k-points, bands at 5 k-points): 4.0 min on 32 vCPUs (AMD EPYC).", "Our DFT code, r²SCAN DFPT Γ-point phonons, permittivity and Born charges with their ground state (20 atoms, 108 k-points, 108-point k-mesh for the density and further k-points of its own for the field's response): 15 min on 16 vCPUs (Intel Xeon).", "pydefect, finite-size charge corrections, 56 runs: 2 to 5 s each on 4 vCPUs, summing to 2.9 min.", "Its runs, timed or not, include those on the perfect crystal, and any on an element, but not those behind its hull of competing phases."]}}